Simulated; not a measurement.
{"film": "fluorosilicate glass (SiOF) with 7% F", "guest": "Sb", "charge": "0", "method": "Plane-wave PAW DFT in our DFT code, at Γ, in fixed periodic cells with one added atom of the guest. Many starts were proposed by a learned potential, and r²SCAN found every structure here, with a cutoff of 330 eV, coarse grids and a held total spin. Energies are single points at those structures, with a free spin and the program's search for lower electronic states, in r²SCAN, r²SCAN+rVV10 and PBEsol at 570 eV, and in HSE06 and DD-PBE0 at 510 eV. (The cutoffs are smooth, and the program's warnings quote their upper ends, 10% higher.) Another method may prefer another site, spin or path than r²SCAN's. DD-PBE0 is PBE0 with 1/ε∞ of exact exchange, here 0.48. A full shell with a wide gap was tested for a magnetic state only in r²SCAN. There is no spin–orbit coupling, and no thermal or zero-point term. A cell's highest filled and lowest empty Kohn–Sham levels are given where they lie at the guest, shifted for its images, which can put them outside the gap.", "cells": "The film is modelled by 5 periodic cells, with no surface, which were chosen from 12 for a low energy and a wide gap. Each was built from chosen groups, with no dangling bond, by Wooten, Winer and Weaire's bond switching on our own rough springs, at a chosen 2.1 g/cm³, so its chemistry is assumed, and a deposited film has more defects. The learned potential PET-MAD-S 1.6 then relaxed each, with or without a brief anneal, and kept whichever of 50 or more local disturbances lowered it, and r²SCAN+rVV10 relaxed it to zero stress. This record uses 3 of them.", "check_against_measurements": "This film and charge haven't been checked. In the method's main check, which it missed, singly charged ions' barriers in SiO₂ and As₂Se₃ were about a quarter too low. Six looser comparisons were from 56% too low to 31% too high, and four disputed or doubtful measurements were missed by factors of 2 to 9.", "known_errors": "Cells' barriers scatter by a median 21% of their mean. A missed chain leaves a barrier too high, and a missed site too low. Searched twice as hard from another seed, 11 barriers under 2.8 eV moved by a mean of 7% (37% at worst). Higher ones are usually too high: 11 moved by a mean of 12% (39% at worst), mostly downwards. The RPA, at r²SCAN's structures, differed from 113 full shells' barriers by a mean of 4%, and VASP's r²SCAN from 14 barriers by 1%. In cells four times as large, 9 barriers at charge +1 moved by a mean of 1.4%, and 3 other saddles weren't found again. Real films have rarer and deeper traps, and other defects, than a few small cells do.", "film_alone": {"atoms_in_a_cell": {"Si": 36, "F": 8, "O": 68}, "density_g_per_cm3": 2.2, "r²SCAN_permittivity_at_Γ_as_a_median_of_three_cells": {"static": 3.58, "optical": 2.07}, "gap_at_Γ_eV": {"r²SCAN": 6.57, "r²SCAN+rVV10": 6.45, "PBEsol": 5.86, "HSE06": 7.68, "DD-PBE0": 10.86}}, "definitions": "A cell's barrier is the highest top on the lowest chain of hops found that takes the guest from its lowest site to a site at least 10 Å away, and counts from the lowest site. The search, in r²SCAN, pulled the guest from the low sites in many directions, ran elastic bands between some of them, converged the saddles that mattered, and relaxed to both sides of each. The other methods were run only at the first site and r²SCAN's one or two highest tops, so they can miss their own highest. It's that atom's own barrier, with no field and no other defect. The charge is the whole cell's, and the barrier has no correction for its images. The film's strain energy is that of its atoms as they stand, with the guest taken away, over the untouched film. Its lasting change compares the last site with the first, each emptied and relaxed. Two of the film's atoms count as bonded up to 0.33 Å over their covalent radii's sum, unless both are Si, Ge, B or P and they share two or more N, O or C neighbours. A bond is listed as broken or made only if their distance also changes by over 0.5 Å, and a metal's contacts with metals, Si or Ge aren't listed.", "this_charge's_mean_energy_over_the_stablest_at_mid-gap_eV": {"r²SCAN": 0.0, "HSE06": 0.0}, "mean_barrier_eV": {"r²SCAN": 1.9, "r²SCAN+rVV10": 1.86, "PBEsol": 1.58, "HSE06": 1.97, "DD-PBE0": 2.04}, "methods_spread_percent_of_r²SCAN's": 24, "methods_agree_on_the_cells'_order": true, "rates": {"about": "log₁₀ of the rate a second of such a move, from each method's mean barrier, with an assumed prefactor of 10¹³ a second, no field, and the film and the charge unchanged. An error of 0.2 eV is 1.5 powers of ten at 400 °C.", "100 °C": {"r²SCAN": -12.7, "r²SCAN+rVV10": -12.1, "PBEsol": -8.3, "HSE06": -13.6, "DD-PBE0": -14.6, "r²SCAN's_slowest_and_fastest_cells": [-16.9, -8.7]}, "400 °C": {"r²SCAN": -1.2, "r²SCAN+rVV10": -0.9, "PBEsol": 1.2, "HSE06": -1.7, "DD-PBE0": -2.3, "r²SCAN's_slowest_and_fastest_cells": [-3.6, 1.0]}}, "by_cell": {"cell 1": {"search": "182 pulls and 4 bands met 15 sites and 7 converged saddles, in 4,446 force calls, until nothing was left to try.", "barrier_eV": {"r²SCAN": 1.87, "r²SCAN+rVV10": 1.83, "PBEsol": 1.57, "HSE06": 1.97, "DD-PBE0": 2.01}, "r²SCAN": {"lowest_site": {"film's_bonds_changed": "none", "neighbours_Å": "none (the nearest is F at 3.12)", "guest's_Bader_charge_e": 0.12, "cell's_moment_μB": 3.0, "guest's_Hirshfeld_moment_μB": 2.5, "highest_filled_level": {"over_the_film's_valence_edge_eV": 3.3, "share_on_the_guest": 0.76}, "lowest_empty_level": {"over_the_film's_valence_edge_eV": 5.54, "share_on_the_guest": 0.74}, "film's_strain_energy_eV": 0.05, "atoms_within_3.6_Å_of_the_guest_xyz": "F -0.76 2.60 -1.56; O -3.12 -0.03 1.34; O -1.72 -2.21 1.96; O 2.63 1.16 -1.87; O -1.25 -3.04 -1.04"}, "highest_top": {"distance_from_the_lowest_site_Å": 5.4, "film's_bonds_changed_since_then": "none", "neighbours_Å": "none (the nearest is O at 2.76)", "guest's_Bader_charge_e": 0.16, "cell's_moment_μB": 3.0, "guest's_Hirshfeld_moment_μB": 2.29, "highest_filled_level": {"over_the_film's_valence_edge_eV": 3.78, "share_on_the_guest": 0.67}, "lowest_empty_level": {"over_the_film's_valence_edge_eV": 5.46, "share_on_the_guest": 0.7}, "film's_strain_energy_eV": 1.15, "atoms_within_3.6_Å_of_the_guest_xyz": "O 1.19 1.15 2.21; F 1.24 -1.30 -2.31; O -2.74 -0.73 0.94; F 2.31 0.95 -1.68; O -1.16 1.43 -2.80; O -1.38 -1.23 -2.87; O -1.44 -3.05 0.53; Si -0.04 -2.09 -2.79; O -3.15 0.22 -1.51; Si -2.33 -2.18 1.54; Si -2.18 0.16 -2.79; Si 2.77 0.85 2.10; Si -3.58 0.30 0.04"}, "hops": [{"top_eV": 1.87, "neighbours_at_the_top_Å": "none (the nearest is O at 2.76)", "next_site_eV": 0.34, "neighbours_there_Å": "none (the nearest is O at 3.10)", "guest_moves_Å": 11.8, "film's_largest_move_Å": 0.5, "lesser_sites_passed": 1}], "film's_bonds_changed_at_the_end": "none", "lasting_change_in_the_film_eV": 0.0}}, "cell 2": {"search": "37 pulls and 0 bands met 12 sites and 3 converged saddles, in 1,168 force calls, until nothing was left to try.", "barrier_eV": {"r²SCAN": 1.61, "r²SCAN+rVV10": 1.58, "PBEsol": 1.36, "HSE06": 1.64, "DD-PBE0": 1.68}, "r²SCAN": {"lowest_site": {"film's_bonds_changed": "none", "neighbours_Å": "none (the nearest is F at 3.20)", "guest's_Bader_charge_e": 0.12, "cell's_moment_μB": 3.0, "guest's_Hirshfeld_moment_μB": 2.5, "highest_filled_level": {"over_the_film's_valence_edge_eV": 3.34, "share_on_the_guest": 0.76}, "lowest_empty_level": {"over_the_film's_valence_edge_eV": 5.6, "share_on_the_guest": 0.71}, "film's_strain_energy_eV": 0.07, "atoms_within_3.6_Å_of_the_guest_xyz": "F 1.54 -2.29 1.61; O -1.00 -2.47 -2.01; O -0.29 3.26 0.70; O -2.30 -0.26 -2.55; O -2.08 1.94 2.13; O 3.23 1.51 0.36; O 1.63 3.00 -1.13"}, "highest_top": {"distance_from_the_lowest_site_Å": 10.3, "film's_bonds_changed_since_then": "none", "neighbours_Å": "none (the nearest is O at 2.83)", "guest's_Bader_charge_e": 0.14, "cell's_moment_μB": 3.0, "guest's_Hirshfeld_moment_μB": 2.28, "highest_filled_level": {"over_the_film's_valence_edge_eV": 3.98, "share_on_the_guest": 0.63}, "lowest_empty_level": {"over_the_film's_valence_edge_eV": 5.53, "share_on_the_guest": 0.71}, "film's_strain_energy_eV": 0.69, "atoms_within_3.6_Å_of_the_guest_xyz": "O 1.17 1.02 2.37; O -1.34 1.97 1.71; O 1.35 -1.93 -1.85; O -1.10 -1.16 -2.57; O 2.92 0.17 -1.16; Si -0.13 -2.40 -2.22; O -3.24 0.40 0.58; Si -0.11 1.89 2.77; O -1.33 1.58 -2.67; O -2.52 -2.20 0.60; O -0.69 -3.26 -0.98; Si 2.66 -1.06 -2.17"}, "hops": [{"top_eV": 1.59, "neighbours_at_the_top_Å": "none (the nearest is O at 2.94)", "next_site_eV": 0.37, "neighbours_there_Å": "none (the nearest is O at 3.14)", "guest_moves_Å": 8.5, "film's_largest_move_Å": 0.4}, {"top_eV": 1.61, "neighbours_at_the_top_Å": "none (the nearest is O at 2.83)", "next_site_eV": 0.0, "neighbours_there_Å": "none (the nearest is F at 3.20)", "guest_moves_Å": 6.0, "film's_largest_move_Å": 0.4}], "film's_bonds_changed_at_the_end": "none", "lasting_change_in_the_film_eV": 0.0}}, "cell 3": {"search": "198 pulls and 7 bands met 22 sites and 14 converged saddles, in 5,533 force calls, of which the last 3,733 gained little or nothing.", "barrier_eV": {"r²SCAN": 2.21, "r²SCAN+rVV10": 2.17, "PBEsol": 1.79, "HSE06": 2.3, "DD-PBE0": 2.42}, "r²SCAN": {"lowest_site": {"film's_bonds_changed": "none", "neighbours_Å": "none (the nearest is O at 3.31)", "guest's_Bader_charge_e": 0.11, "cell's_moment_μB": 3.0, "guest's_Hirshfeld_moment_μB": 2.55, "highest_filled_level": {"over_the_film's_valence_edge_eV": 3.2, "share_on_the_guest": 0.79}, "lowest_empty_level": {"over_the_film's_valence_edge_eV": 5.44, "share_on_the_guest": 0.74}, "film's_strain_energy_eV": 0.04, "atoms_within_3.6_Å_of_the_guest_xyz": "O -2.32 -1.65 1.70; O 1.95 2.49 1.03; O 2.00 -2.16 -1.77; F -0.13 -3.01 1.72; O 0.06 -1.31 -3.29; F -1.63 2.42 -2.03"}, "highest_top": {"distance_from_the_lowest_site_Å": 7.7, "film's_bonds_changed_since_then": "none", "neighbours_Å": "Si 2.83", "guest's_Bader_charge_e": 0.27, "cell's_moment_μB": 3.0, "guest's_Hirshfeld_moment_μB": 2.09, "highest_filled_level": {"over_the_film's_valence_edge_eV": 3.24, "share_on_the_guest": 0.69}, "lowest_empty_level": {"over_the_film's_valence_edge_eV": 4.9, "share_on_the_guest": 0.52}, "film's_strain_energy_eV": 1.48, "atoms_within_3.6_Å_of_the_guest_xyz": "F -1.75 -1.42 -1.55; O 2.17 0.39 1.75; Si -2.53 -0.02 -1.28; O -2.19 1.58 -0.99; O 2.73 -1.33 -0.24; F -0.66 -1.43 2.62; O 0.52 2.44 2.10; O 0.69 1.75 -2.78; O 0.84 -3.15 -0.84; Si 1.49 1.37 2.83; Si 3.33 -0.39 0.94; O 2.56 2.19 -0.90"}, "hops": [{"top_eV": 1.89, "neighbours_at_the_top_Å": "none (the nearest is O at 2.86)", "next_site_eV": 1.71, "neighbours_there_Å": "none (the nearest is F at 2.83)", "guest_moves_Å": 5.9, "film's_largest_move_Å": 1.1, "lesser_sites_passed": 1}, {"top_eV": 1.99, "top_is": "the highest point of a pull or a band, as no saddle converged", "neighbours_at_the_top_Å": "none (the nearest is O at 2.77)", "next_site_eV": 1.82, "neighbours_there_Å": "none (the nearest is F at 2.79)", "guest_moves_Å": 0.3, "film's_largest_move_Å": 1.0}, {"top_eV": 2.21, "neighbours_at_the_top_Å": "Si 2.83", "next_site_eV": 0.25, "neighbours_there_Å": "none (the nearest is F at 3.03)", "guest_moves_Å": 5.6, "film's_largest_move_Å": 0.9, "lesser_sites_passed": 1}], "film's_bonds_changed_at_the_end": "none", "lasting_change_in_the_film_eV": 0.0}}}, "run_times": ["further relaxations at one charge, in r²SCAN at the searches' cutoff, in our DFT code, 3 runs (113 atoms): 2,314 to 3,125 s each on 16 vCPUs (Intel Xeon).", "a stretch of the search for hops, in r²SCAN at the searches' cutoff, in our DFT code, 3 runs (113 atoms): 254 to 1,198 s each on one H100.", "single points in r²SCAN, with the search for lower states, in our DFT code, 6 runs (112 to 113 atoms): 96 to 1,197 s each on 8 vCPUs (AMD EPYC, Intel Xeon).", "single points in r²SCAN, then r²SCAN+rVV10, then PBEsol, with the search for lower states, in our DFT code, 7 runs (113 atoms): 469 to 1,378 s each on 8 vCPUs (Intel Xeon).", "single points in HSE06, then DD-PBE0, with the search for lower states, in our DFT code, 7 runs (113 atoms): 28 to 49 s each on one H100.", "relaxations of the film with the guest taken out, in r²SCAN at the searches' cutoff, in our DFT code, 3 runs (112 atoms): 167 to 382 s each on 4 vCPUs (AMD EPYC, Intel Xeon)."]}